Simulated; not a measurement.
{"formula": "RhCuB", "space_group": "Fdd2", "property": "Bader charges", "method": {"name": "r²SCAN, with Bader's analysis of the density", "program": "our DFT code", "known_error": "In our tests on over 100 crystals, our DFT code's and VASP's mean charges of an element differed by 0.01 e in the median, and by about 0.3 e at most, in perchlorates, where our DFT code's match a calculation with all the electrons."}, "notes": ["A Bader charge is not an oxidation state: in a salt it's usually smaller, and in an alloy it also counts how the atoms share the space.", "Our own script averages the atoms' charges, and gives any maximum of the density on a bond between two like atoms of a non-metal or metalloid to those atoms.", "Electrons between the atoms, as in an electride, count as an atom's unless the density has a maximum there."], "values": {"mean_charges_e": {"Rh": -0.3, "Cu": 0.28, "B": 0.02}, "mean_basin_volumes_Å3": {"Rh": 14.8, "Cu": 11.8, "B": 7.3}}, "structure": {"cell": {"a": 8.515, "b": 9.864, "c": 6.472}, "sites": [["Rh", "16b", 0.0205, 0.1358, 0], ["Cu", "16b", 0.0822, 0.1166, 0.5804], ["B", "16b", 0.0561, 0.2305, 0.2752]], "relaxed_in": "r²SCAN", "starting_structure": "a calculated one from the Alexandria database"}, "ground_state": {"method": "r²SCAN", "program": "our DFT code", "energy_above_hull_meV_per_atom": 55, "magnetic_order": "none"}, "run_times": {"this_property": ["Our DFT code, r²SCAN single point with Bader charges (12 atoms, 9×9×9 k-mesh): 22 s on 16 vCPUs (AMD EPYC)."]}}